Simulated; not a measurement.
{"formula": "Sc6As3PS2", "space_group": "C2/m", "property": "optical response and colour of a metal", "method": {"name": "r²SCAN", "program": "dft", "known_error": "In our tests on 21 metals, its reflectance near 633 nm missed the measured one by 4 percentage points in the median, but by 19 to 28 in copper, TiN and AuAl₂, and in an earlier test by 38 in VN."}, "notes": ["The spectrum is that of independent particles, without local fields or spin–orbit coupling. The free electrons' damping isn't calculated, but taken as 0.1 eV. The transitions between bands are smeared by 0.1 eV, and their lifetimes, which would smooth peaks and dips, are left out.", "A reflectance is a flat surface's at normal incidence, and the colour is that of its mirror reflection in daylight. They and ε are means over polarisations. The film is free-standing and has that mean ε, and the sunlight is AM1.5G. The sphere is far smaller than the wavelength, and a value for a range is a mean over photon energy.", "The lowest plasmon is taken as the first energy at which ε₁ rises through zero with an ε₂ under 2, or under 5 if that zero is sharp. The strongest peak of energy loss can lie far higher. Over 8 eV ε₁ often grazes zero, so the plasmon can be many eV wide, and another zero could have counted. Its energy hasn't been tested against measurement."], "structure": {"cell": {"a": 16.541, "b": 3.793, "c": 7.586, "beta": 103.28}, "sites": [["Sc", "4i", 0.1638, 0, 0.582], ["Sc", "4i", 0.1659, 0, 0.0836], ["Sc", "4i", 0.4999, 0, 0.2565], ["As", "2a", 0, 0, 0], ["As", "4i", 0.3321, 0, 0.667], ["P", "2c", 0, 0, 0.5], ["S", "4i", 0.3324, 0, 0.1644]], "relaxed_in": "r²SCAN", "starting_structure": "a calculated one from the Alexandria database"}, "values": {"unscreened_plasma_energy_of_free_electrons_eV": 4.25, "polarisation_of_plasmon_and_onset": "none, as they are those of the mean ε", "lowest_plasmon_eV": 18.18, "interband_onset_eV": null, "reflectance_percent": {"450 nm": 35, "550 nm": 34, "633 nm": 32, "650 nm": 31}, "permittivity_at_633_nm": {"ε1": 7.5, "ε2": 7.6}, "interband_ε2": {"0.5 eV": 3.2, "0.75 eV": 0.96, "1 eV": 1.4, "1.25 eV": 3.5, "1.5 eV": 5.4, "2 eV": 7.5, "3 eV": 9.9, "5 eV": 8.3}, "colour_CIELAB": {"L*": 65, "a*": -1, "b*": -2, "C*": 2}, "sunlight_absorbed_by_an_opaque_piece_percent": 60, "daylight_through_a_10_nm_film_percent": 44, "width_of_hyperbolic_range_eV": 0.0, "absorption_of_a_small_sphere_in_water_um2_per_um3": {"400 to 700 nm": 12, "700 to 1350 nm": 13}, "mean_interband_ε2_from_800_to_2500_nm": 2.6}, "ground_state": {"method": "r²SCAN", "program": "dft", "energy_above_hull_meV_per_atom": 8, "magnetic_order": "none"}, "notes_on_the_results": {"notes": ["The mean ε₁ first rises through zero at 1.14 eV, but with an ε₂ of 3.6 that is too damped to count as a plasmon. With such a loss a zero counts only if its width is under a fifth of its energy, and this one's width is 0.24 eV, which depends on the assumed damping. The lowest zero that is sharp, or has little loss, is the plasmon at 18.18 eV.", "Up to 8 eV, the mean ε₂ of the transitions between bands has a local peak of 10 at 3.6 eV. It is already over 1 at 0.3 eV, the lowest energy that is looked at, so no onset is given. A clear window, in which it stays under 1 just above the plasmon, is looked for only where the plasmon lies under 5 eV.", "Between 0.5 and 5 eV, a small sphere of it in water absorbs with its most prominent peak at 1.04 eV, where its cross-section for each volume is 35 μm² per μm³ and ε is −3.8 + 2.8i for the polarisation that absorbs most. By 5 eV that cross-section has risen further, to 48. The sphere's plasmon needs ε₁ near −3.5 and a small ε₂.", "From 5.69 eV to 7.10 eV, ε₁ is negative for one polarisation and positive for another. But to count as hyperbolic it has to be larger in size than ε₂ in both, and no such range is 0.05 eV wide. Within that stretch it comes nearest at 6.29 eV, where ε is −0.56 + 6.2i along b and 0.56 + 6.1i at 9° from c."]}, "run_times": {"this_property": ["r²SCAN single point with independent-particle optics (12 atoms, 288 k-points, 144-point k-mesh for the optics, 164 bands, k·p interpolation between the k-points): 78 s on 16 vCPUs (AMD EPYC)."]}}